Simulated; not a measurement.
{"formula": "AgGaTeSe", "space_group": "Cc", "property": "electronic permittivity and Born charges", "method": {"name": "HSE06 perturbation theory, with the ions held, on the structure from r²SCAN+rVV10", "program": "dft", "known_error": "In our tests of HSE06 on 19 crystals without moments, the electronic permittivity was typically 2% from the measured one, and at worst 35% too low."}, "notes": ["Those differ slightly, which adds to the error of any difference between the runs, and can by itself fail a check.", "The indices and the reflectance, at normal incidence, hold well below the gap and above the vibrations, and the polarisability is by Clausius and Mossotti's relation. A single permittivity is a mean over directions, and the single index and the reflectance follow from the mean electronic permittivity. The principal indices are listed lowest first, and the birefringence is their spread.", "Tensors have x along a and y in the plane of a and b, and a Born tensor is that of the atom at its site's listed position, with a row for each direction of the field.", "The structure's stability wasn't tested in HSE06.", "The values leave out spin–orbit coupling.", "The remaining notes are on the crystal's structure and ground state.", "r²SCAN+rVV10 puts Cu's and Ag's filled d levels too high, so such a compound's gap is typically 0.6 to 1.1 eV too narrow, and can close."], "caution": "Some of these results are doubtful; see the notes after them.", "values": {"electronic_permittivity": 7.96, "refractive_index": 2.82, "principal_refractive_indices": [2.805, 2.822, 2.839], "birefringence": 0.034, "reflectance_below_the_gap": 0.227, "electronic_polarisability_Å3_per_formula_unit": 18.2, "electronic_permittivity_tensor": [[7.95, 0, 0.09], [0, 7.96, 0], [0.09, 0, 7.98]], "born_charges_e": [{"site": "Ag", "mean": 1.14, "tensor": [[1.23, 0.05, 0.07], [-0.06, 1.22, 0.06], [0.05, 0.02, 0.95]]}, {"site": "Ga", "mean": 2.69, "tensor": [[2.62, -0.36, -0.02], [0.36, 2.63, -0.02], [0.07, 0.01, 2.83]]}, {"site": "Te", "mean": -1.65, "tensor": [[-1.7, 0.23, -0.49], [0.2, -1.69, 0.33], [-0.46, 0.26, -1.55]]}, {"site": "Se", "mean": -2.18, "tensor": [[-2.16, -0.17, 0.45], [-0.26, -2.17, 0.61], [0.35, 0.53, -2.23]]}]}, "structure": {"cell": {"a": 8.706, "b": 8.704, "c": 7.113, "beta": 126.12}, "sites": [["Ag", "4a", 0, 0.135, 0], ["Ga", "4a", 0.0229, 0.3848, 0.4991], ["Te", "4a", 0.152, 0.1351, 0.7505], ["Se", "4a", 0.1268, 0.3899, 0.2485]], "relaxed_in": "r²SCAN+rVV10", "starting_structure": "a calculated one from the Open Quantum Materials Database"}, "ground_state": {"method": "r²SCAN+rVV10", "program": "dft", "energy_above_hull_meV_per_atom": 12, "magnetic_order": "none"}, "notes_on_the_results": {"notes": ["The field's k-mesh was a little too coarse. So HSE06's response is corrected by two thirds of the change that r²SCAN shows from that mesh to a converged one, since HSE06's electronic permittivity changed by about that share in our tests. Uncorrected, the mean electronic permittivity is 7.80.", "Where the gap without exact exchange is narrow or closed, as it is here, HSE06's electronic permittivity can be far off."]}, "run_times": {"this_property": ["HSE06 single point (8 atoms, 36 k-points): 22 s on 16 vCPUs (AMD EPYC).", "HSE06 DFPT permittivity and Born charges with their ground state (8 atoms, 36 k-points): 13 min on 16 vCPUs (AMD EPYC).", "HSE06 DFPT permittivity and Born charges with their ground state (8 atoms, 147 k-points): 47 min on 32 vCPUs (AMD EPYC).", "r²SCAN DFPT permittivity and Born charges with their ground state, 2 runs (8 atoms): 74 s (36 k-points) and 3.7 min (147 k-points) on 16 vCPUs (AMD EPYC).", "r²SCAN DFPT permittivity and Born charges with their ground state (8 atoms, 180 k-points, further k-points of its own for the field's response): 4.0 min on 16 vCPUs (AMD EPYC).", "Together these used 31 vCPU-hours."]}}